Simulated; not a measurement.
{"series": "recombinative desorption, as the reaction changes (crystal: GaN; face: (0001); cover of the other sites: H; site: two neighbouring top atoms; strain: strained by −3.0% in its plane)", "what_changes": "the reaction", "about": "These values are gathered from the members' own records, and the series may have further members that aren't given here. A pair of members is compared in the methods that have both. The methods disagree on it if two put it in opposite orders, each by more than any stated margin, and it's otherwise too close to tell if one is within that margin. Signs are counted likewise. A percentage is null where the mean size is within the margin. Agreement between methods doesn't show that they're right.", "quantities": [{"quantity": "the barrier from the lowest earlier minimum on the surface to the saddle, in eV", "methods_and_checks": ["Plane-wave PAW DFT on slabs in the DFT code, with no zero-point terms. A learned potential proposed the structures, r²SCAN+rVV10 converged them, and any other method is a single point on those. This sort of step missed our check against measurements. Against 6 measured barriers to the desorption of H₂ from Si, Ge and diamond, and of HCl and HBr from Ge, with zero-point terms added and the lowest of our mechanisms for each, r²SCAN+rVV10 was off by 0.33 eV on average (15% of their mean size), and too high in 4. On the same structures the error was 0.34 eV (15%) in HSE06-D3(BJ), 0.43 eV (19%) in rev-vdW-DF2, 0.49 eV (21%) in RPBE. Of 8 differences over 0.3 eV between those cases, r²SCAN+rVV10 had the right sign in 8, and was off by 0.63 eV (39%) on average. Most of the references rest on desorption peaks with an assumed prefactor, and are uncertain by about 15%. The largest misses, on diamond, are each for one mechanism. RPBE has no dispersion term, so can put a state that dispersion binds, as it does a large adsorbed molecule, far too high. The methods' agreement is therefore also counted without it."], "members": [{"member": "CH₃* + H* → CH₄(g), at two neighbouring top atoms (Ga–CH₃ and Ga–H), with one top atom in four uncovered", "r²SCAN+rVV10": 2.53, "HSE06-D3(BJ)": 2.62, "rev-vdW-DF2": 2.32, "RPBE": 2.35}, {"member": "H* + H* → H₂(g), at two neighbouring top atoms (Ga–H and Ga–H), with one top atom in four uncovered", "r²SCAN+rVV10": 2.61, "HSE06-D3(BJ)": 2.73, "rev-vdW-DF2": 2.48, "RPBE": 2.41, "ωB97M-V": 2.94}, {"member": "NH₂* + H* → NH₃(g), at two neighbouring top atoms (Ga–NH₂ and Ga–H), with one top atom in four uncovered", "note": "Its own record lists a doubt.", "r²SCAN+rVV10": 1.76, "HSE06-D3(BJ)": 1.84, "rev-vdW-DF2": 1.58, "RPBE": 1.52, "ωB97M-V": 2.03}], "agreement": {"margin": 0.03, "all methods but RPBE": {"on_each_member's_sign": {"agree": 3, "disagree": 0}, "on_each_pair's_order": {"agree": 3, "disagree": 0}}, "all methods": {"on_each_member's_sign": {"agree": 3, "disagree": 0}, "on_each_pair's_order": {"agree": 3, "disagree": 0}}, "HSE06-D3(BJ) against r²SCAN+rVV10": {"on_each_member's_sign": {"agree": 3, "disagree": 0}, "on_each_pair's_order": {"agree": 3, "disagree": 0}, "mean_difference": 0.0967, "mean_absolute_difference_as_percent_of_the_mean_size": 4.2, "mean_absolute_difference_in_changes_between_members_as_percent_of_their_mean_size": 4.7}, "rev-vdW-DF2 against r²SCAN+rVV10": {"on_each_member's_sign": {"agree": 3, "disagree": 0}, "on_each_pair's_order": {"agree": 3, "disagree": 0}, "mean_difference": -0.173, "mean_absolute_difference_as_percent_of_the_mean_size": 7.5, "mean_absolute_difference_in_changes_between_members_as_percent_of_their_mean_size": 9.4}, "ωB97M-V against r²SCAN+rVV10": {"on_each_member's_sign": {"agree": 2, "disagree": 0}, "on_each_pair's_order": {"agree": 1, "disagree": 0}, "mean_difference": 0.3, "mean_absolute_difference_as_percent_of_the_mean_size": 13.7, "mean_absolute_difference_in_changes_between_members_as_percent_of_their_mean_size": 7.1}, "RPBE against r²SCAN+rVV10": {"on_each_member's_sign": {"agree": 3, "disagree": 0}, "on_each_pair's_order": {"agree": 3, "disagree": 0}, "mean_difference": -0.207, "mean_absolute_difference_as_percent_of_the_mean_size": 9.0, "mean_absolute_difference_in_changes_between_members_as_percent_of_their_mean_size": 7.1}}}, {"quantity": "the largest rise on the whole way from the reactants to the products, any desorption included, in eV", "methods_and_checks": ["Plane-wave PAW DFT on slabs in the DFT code, with no zero-point terms. A learned potential proposed the structures, r²SCAN+rVV10 converged them, and any other method is a single point on those. This sort of step missed our check against measurements. Against 6 measured barriers to the desorption of H₂ from Si, Ge and diamond, and of HCl and HBr from Ge, with zero-point terms added and the lowest of our mechanisms for each, r²SCAN+rVV10 was off by 0.33 eV on average (15% of their mean size), and too high in 4. On the same structures the error was 0.34 eV (15%) in HSE06-D3(BJ), 0.43 eV (19%) in rev-vdW-DF2, 0.49 eV (21%) in RPBE. Of 8 differences over 0.3 eV between those cases, r²SCAN+rVV10 had the right sign in 8, and was off by 0.63 eV (39%) on average. Most of the references rest on desorption peaks with an assumed prefactor, and are uncertain by about 15%. The largest misses, on diamond, are each for one mechanism. RPBE has no dispersion term, so can put a state that dispersion binds, as it does a large adsorbed molecule, far too high. The methods' agreement is therefore also counted without it."], "members": [{"member": "CH₃* + H* → CH₄(g), at two neighbouring top atoms (Ga–CH₃ and Ga–H), with one top atom in four uncovered", "r²SCAN+rVV10": 2.53, "HSE06-D3(BJ)": 2.62, "rev-vdW-DF2": 2.32, "RPBE": 2.35}, {"member": "H* + H* → H₂(g), at two neighbouring top atoms (Ga–H and Ga–H), with one top atom in four uncovered", "r²SCAN+rVV10": 2.61, "HSE06-D3(BJ)": 2.73, "rev-vdW-DF2": 2.48, "RPBE": 2.41, "ωB97M-V": 2.94}, {"member": "NH₂* + H* → NH₃(g), at two neighbouring top atoms (Ga–NH₂ and Ga–H), with one top atom in four uncovered", "note": "Its own record lists a doubt.", "r²SCAN+rVV10": 2.99, "HSE06-D3(BJ)": 3.09, "rev-vdW-DF2": 2.75, "RPBE": 2.13, "ωB97M-V": 3.25}], "agreement": {"margin": 0.03, "all methods but RPBE": {"on_each_member's_sign": {"agree": 3, "disagree": 0}, "on_each_pair's_order": {"agree": 3, "disagree": 0}}, "all methods": {"on_each_member's_sign": {"agree": 3, "disagree": 0}, "on_each_pair's_order": {"agree": 1, "disagree": 2}}, "HSE06-D3(BJ) against r²SCAN+rVV10": {"on_each_member's_sign": {"agree": 3, "disagree": 0}, "on_each_pair's_order": {"agree": 3, "disagree": 0}, "mean_difference": 0.103, "mean_absolute_difference_as_percent_of_the_mean_size": 3.8, "mean_absolute_difference_in_changes_between_members_as_percent_of_their_mean_size": 6.5}, "rev-vdW-DF2 against r²SCAN+rVV10": {"on_each_member's_sign": {"agree": 3, "disagree": 0}, "on_each_pair's_order": {"agree": 3, "disagree": 0}, "mean_difference": -0.193, "mean_absolute_difference_as_percent_of_the_mean_size": 7.1, "mean_absolute_difference_in_changes_between_members_as_percent_of_their_mean_size": 23.9}, "ωB97M-V against r²SCAN+rVV10": {"on_each_member's_sign": {"agree": 2, "disagree": 0}, "on_each_pair's_order": {"agree": 1, "disagree": 0}, "mean_difference": 0.295, "mean_absolute_difference_as_percent_of_the_mean_size": 10.5, "mean_absolute_difference_in_changes_between_members_as_percent_of_their_mean_size": 18.4}, "RPBE against r²SCAN+rVV10": {"on_each_member's_sign": {"agree": 3, "disagree": 0}, "on_each_pair's_order": {"agree": 1, "disagree": 2}, "mean_difference": -0.413, "mean_absolute_difference_as_percent_of_the_mean_size": 15.3, "mean_absolute_difference_in_changes_between_members_as_percent_of_their_mean_size": 147.8}}}, {"quantity": "the reaction energy, in eV", "methods_and_checks": ["Plane-wave PAW DFT on slabs in the DFT code, with no zero-point terms. A learned potential proposed the structures, r²SCAN+rVV10 converged them, and any other method is a single point on those. This sort of step missed our check against measurements. Against 6 measured barriers to the desorption of H₂ from Si, Ge and diamond, and of HCl and HBr from Ge, with zero-point terms added and the lowest of our mechanisms for each, r²SCAN+rVV10 was off by 0.33 eV on average (15% of their mean size), and too high in 4. On the same structures the error was 0.34 eV (15%) in HSE06-D3(BJ), 0.43 eV (19%) in rev-vdW-DF2, 0.49 eV (21%) in RPBE. Of 8 differences over 0.3 eV between those cases, r²SCAN+rVV10 had the right sign in 8, and was off by 0.63 eV (39%) on average. Most of the references rest on desorption peaks with an assumed prefactor, and are uncertain by about 15%. The largest misses, on diamond, are each for one mechanism. RPBE has no dispersion term, so can put a state that dispersion binds, as it does a large adsorbed molecule, far too high. The methods' agreement is therefore also counted without it."], "members": [{"member": "CH₃* + H* → CH₄(g), at two neighbouring top atoms (Ga–CH₃ and Ga–H), with one top atom in four uncovered", "r²SCAN+rVV10": 2.1, "HSE06-D3(BJ)": 2.27, "rev-vdW-DF2": 1.92, "RPBE": 1.4}, {"member": "H* + H* → H₂(g), at two neighbouring top atoms (Ga–H and Ga–H), with one top atom in four uncovered", "r²SCAN+rVV10": 2.42, "HSE06-D3(BJ)": 2.57, "rev-vdW-DF2": 2.24, "RPBE": 1.98, "ωB97M-V": 2.72}, {"member": "NH₂* + H* → NH₃(g), at two neighbouring top atoms (Ga–NH₂ and Ga–H), with one top atom in four uncovered", "note": "Its own record lists a doubt.", "r²SCAN+rVV10": 2.99, "HSE06-D3(BJ)": 3.09, "rev-vdW-DF2": 2.75, "RPBE": 2.13, "ωB97M-V": 3.25}], "agreement": {"margin": 0.03, "all methods but RPBE": {"on_each_member's_sign": {"agree": 3, "disagree": 0}, "on_each_pair's_order": {"agree": 3, "disagree": 0}}, "all methods": {"on_each_member's_sign": {"agree": 3, "disagree": 0}, "on_each_pair's_order": {"agree": 3, "disagree": 0}}, "HSE06-D3(BJ) against r²SCAN+rVV10": {"on_each_member's_sign": {"agree": 3, "disagree": 0}, "on_each_pair's_order": {"agree": 3, "disagree": 0}, "mean_difference": 0.14, "mean_absolute_difference_as_percent_of_the_mean_size": 5.6, "mean_absolute_difference_in_changes_between_members_as_percent_of_their_mean_size": 7.9}, "rev-vdW-DF2 against r²SCAN+rVV10": {"on_each_member's_sign": {"agree": 3, "disagree": 0}, "on_each_pair's_order": {"agree": 3, "disagree": 0}, "mean_difference": -0.2, "mean_absolute_difference_as_percent_of_the_mean_size": 8.0, "mean_absolute_difference_in_changes_between_members_as_percent_of_their_mean_size": 6.7}, "ωB97M-V against r²SCAN+rVV10": {"on_each_member's_sign": {"agree": 2, "disagree": 0}, "on_each_pair's_order": {"agree": 1, "disagree": 0}, "mean_difference": 0.28, "mean_absolute_difference_as_percent_of_the_mean_size": 10.4, "mean_absolute_difference_in_changes_between_members_as_percent_of_their_mean_size": 7.0}, "RPBE against r²SCAN+rVV10": {"on_each_member's_sign": {"agree": 3, "disagree": 0}, "on_each_pair's_order": {"agree": 3, "disagree": 0}, "mean_difference": -0.667, "mean_absolute_difference_as_percent_of_the_mean_size": 26.6, "mean_absolute_difference_in_changes_between_members_as_percent_of_their_mean_size": 47.2}}}]}